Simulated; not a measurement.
{"formula": "CaRh4B", "space_group": "P6/mmm", "property": "Bader charges", "method": {"name": "r²SCAN, with Bader's analysis of the density", "program": "our DFT code", "known_error": "In our tests on over 100 crystals, our DFT code's and VASP's mean charges of an element differed by 0.01 e in the median, and by about 0.3 e at most, in perchlorates, where our DFT code's match a calculation with all the electrons."}, "notes": ["A Bader charge is not an oxidation state: in a salt it's usually smaller, and in an alloy it also counts how the atoms share the space.", "Our own script averages the atoms' charges, and gives any maximum of the density on a bond between two like atoms of a non-metal or metalloid to those atoms.", "Electrons between the atoms, as in an electride, count as an atom's unless the density has a maximum there."], "values": {"mean_charges_e": {"Ca": 1.42, "Rh": -0.37, "B": 0.07}, "mean_basin_volumes_Å3": {"Ca": 12.9, "Rh": 17.7, "B": 6.9}}, "structure": {"cell": {"a": 5.392, "c": 7.204}, "sites": [["Ca", "1a", 0, 0, 0], ["Ca", "1b", 0, 0, 0.5], ["Rh", "2c", "1/3", "2/3", 0], ["Rh", "6i", 0.5, 0, 0.299], ["B", "2d", "1/3", "2/3", 0.5]], "relaxed_in": "r²SCAN", "starting_structure": "a calculated one from the Alexandria database"}, "ground_state": {"method": "r²SCAN", "program": "our DFT code", "energy_above_hull_meV_per_atom": 78, "magnetic_order": "none"}, "run_times": {"this_property": ["Our DFT code, r²SCAN single point with Bader charges (12 atoms, 567 k-points): 39 s on 4 vCPUs (AMD EPYC)."]}}